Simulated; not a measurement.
{"formula": "YFeSi3", "space_group": "I4mm", "property": "optical response and colour of a metal", "method": {"name": "r²SCAN", "program": "dft", "known_error": "In our tests on 21 metals, its reflectance near 633 nm missed the measured one by 4 percentage points in the median, but by 19 to 28 in copper, TiN and AuAl₂, and in an earlier test by 38 in VN."}, "notes": ["The spectrum is that of independent particles, without local fields or spin–orbit coupling. The free electrons' damping isn't calculated, but taken as 0.1 eV. The transitions between bands are smeared by 0.1 eV, and their lifetimes, which would smooth peaks and dips, are left out.", "A reflectance is a flat surface's at normal incidence, and the colour is that of its mirror reflection in daylight. They and ε are means over polarisations. The film is free-standing and has that mean ε, and the sunlight is AM1.5G. The sphere is far smaller than the wavelength, and a value for a range is a mean over photon energy. The dip is the lowest clear local minimum from 390 to 750 nm, and its place is only rough.", "The lowest plasmon is taken as the first energy at which ε₁ rises through zero with an ε₂ under 2, or under 5 if that zero is sharp. The strongest peak of energy loss can lie far higher. Over 8 eV ε₁ often grazes zero, so the plasmon can be many eV wide, and another zero could have counted. Its energy hasn't been tested against measurement.", "The remaining notes are on the crystal's structure and ground state.", "r²SCAN puts the magnetic metals Cr, Fe and Co too low in energy beside many of their compounds, so one that has been made can seem unstable, most of all where that element is among its competing phases."], "caution": "The crystal's structure or ground state is in some doubt; see the notes after the results.", "values": {"unscreened_plasma_energy_of_free_electrons_eV": 3.67, "least_unscreened_plasma_energy_over_polarisations_eV": 3.32, "polarisation_of_plasmon_and_onset": "along c", "lowest_plasmon_eV": 17.95, "interband_onset_eV": null, "reflectance_percent": {"450 nm": 52, "550 nm": 55, "633 nm": 57, "650 nm": 58}, "permittivity_at_633_nm": {"ε1": 4.0, "ε2": 29}, "dip_in_reflectance": {"wavelength_nm": 390, "reflectance_percent": 46}, "interband_ε2": {"0.5 eV": 18, "0.75 eV": 27, "1 eV": 32, "1.25 eV": 26, "1.5 eV": 26, "2 eV": 28, "3 eV": 15, "5 eV": 12}, "colour_CIELAB": {"L*": 79, "a*": 1, "b*": 4, "C*": 4}, "sunlight_absorbed_by_an_opaque_piece_percent": 45, "daylight_through_a_10_nm_film_percent": 18, "width_of_hyperbolic_range_eV": 0.0, "absorption_of_a_small_sphere_in_water_um2_per_um3": {"400 to 700 nm": 12, "700 to 1350 nm": 3.8}, "mean_interband_ε2_from_800_to_2500_nm": 27}, "structure": {"cell": {"a": 4.033, "c": 9.622}, "sites": [["Y", "2a", 0, 0, 0], ["Fe", "2a", 0, 0, 0.3416], ["Si", "2a", 0, 0, 0.5689], ["Si", "4b", 0, 0.5, 0.2432]], "relaxed_in": "r²SCAN", "starting_structure": "a calculated one from the Alexandria database"}, "ground_state": {"method": "r²SCAN", "program": "dft", "energy_above_hull_meV_per_atom": 51, "magnetic_order": "none"}, "notes_on_the_results": {"notes": ["The free electrons' plasma energy is 3.67 eV (3.3 across c and 4.3 along c). The plasmon is given for light polarised along c, where the crystal conducts best. That polarisation's ε₁ first rises through zero at 0.66 eV, but with an ε₂ of 24 that is too damped to count as a plasmon. The lowest zero that is sharp, or has little loss, is the plasmon at 17.95 eV.", "Up to 8 eV, the mean ε₂ of the transitions between bands has local peaks of 32 at 1.0 eV and 33 at 1.8 eV. For light polarised along c, the ε₂ of the transitions between bands is already over 1 at 0.3 eV, the lowest energy that is looked at, so no onset is given. A clear window, in which it stays under 1 just above the plasmon, is looked for only where the plasmon lies under 5 eV.", "At 633 nm, depending on the polarisation, it reflects 60% across c and 52% along c, a contrast of 8 points.", "The absorption of a small sphere of it in water has no strong, clear peak between 0.5 and 5 eV, but rises to 44 μm² per μm³ by 5 eV. The sphere's plasmon needs ε₁ near −3.5 and a small ε₂.", "From 3.94 eV to 4.71 eV, ε₁ is negative for one polarisation and positive for another, and that is the widest of several such stretches. But to count as hyperbolic it has to be larger in size than ε₂ in both, and no such range is 0.05 eV wide. Within that stretch it comes nearest at 4.52 eV, where ε is −2.7 + 12i across c and 1.9 + 14i along c.", "The remaining notes are on the crystal's structure and ground state.", "Learned potentials relaxed some other structures of this formula and put them higher, and DFT didn't calculate them, so one may still be lower."]}, "run_times": {"this_property": ["r²SCAN single point with independent-particle optics (5 atoms, 864 k-points, 56 bands, k·p interpolation between the k-points): 39 s on 4 vCPUs (AMD EPYC)."]}}